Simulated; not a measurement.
{"material": "I4₁/amd Sn(100) on Im-3m Li(110)", "family": "joints between two conductors", "design": {"substrate": "Li", "film": "Sn", "fit": 1}, "method": "One abrupt interface between two stoichiometric slabs in vacuum, at 0 K, with the film strained to the substrate. Each crystal was relaxed beforehand in r²SCAN+rVV10 in VASP. The learned potential PET-MAD ranked its faces and endings, and with D3 chose the arrangement, and but for a ferromagnet set the film's thinning and inner displacements and each slab's far face, which DFT holds as they are. r²SCAN+rVV10 in our DFT code (PAW, 480 eV, dipole correction) relaxed up to 6 Å on each side of the interface, and the same atoms of each slab alone, for up to three pairs of endings. The values are those of the pair with the highest work of separation less what its two cuts cost in the potential.", "check_against_measurements": {"summary": "The works were compared with published values for 30 pairs. The 6 pairs of solid elements, whose values rest on estimated surface energies, were 0.27 J/m² off (root mean square), but the 24 of a metal on a carbide, nitride or boride, mostly measured as liquid drops and then raised by 28% (the median by which the solid metals' calculated surface energies exceed their liquids' measured surface tensions), were 1.3 J/m² too high on average, and their differences hardly beat predicting none (1.15 against 1.26 J/m²). The work functions of 41 faces, nearly all of elements, were 0.31 eV off, and 0.11 eV too low on average. Works between other compounds, and the distance, are unchecked. About a fifth of the library was added after this comparison: most of its magnets, ordered alloys and semimetals, every crystal of over 24 atoms, and those with Pr, Nd or a noble gas.", "properties": {"work of separation": {"bar": "missed, with an error in a change of 1.18 J/m², against a bar of 0.45 and 1.44 for predicting no change", "least_change_taken_as_resolved": "1.45 J/m²"}, "contact potential": {"bar": "missed, with an error in a change of 0.41 eV, against a bar of 0.30 and 0.82 for predicting no change", "least_change_taken_as_resolved": "0.45 eV"}}}, "warnings": ["Nothing tests whether the two crystals would react, or whether this interface could be grown. Other faces, endings or oxygen contents can give very different values."], "substrate": {"formula": "Li", "space_group": "Im-3m", "lattice_lengths_A": [3.474, 3.474, 3.474], "face": "(110)", "cells_in_the_ending": 1, "outer_planes_before_relaxing": "Li, Li at 2.5 Å", "bare_work_function_eV": 3.26}, "film": {"formula": "Sn", "space_group": "I4_1/amd", "lattice_lengths_A": [5.836, 5.836, 3.185], "face": "(100)", "cells_in_the_ending": 1, "outer_planes_before_relaxing": "Sn₂, Sn₂ at 2.9 Å", "bare_work_function_eV": 4.16}, "fit": "6 cells of Sn(100) on 13 of Li(110), with [012] along [1-12], in 110.9 Å² and 113 atoms; the film is strained by +1.5% and −2.0% in the plane and +0.6% along its normal", "values": {"work_of_separation_J_per_m2": 1.61, "shortest_distance_across_A": 2.76, "contact_potential_eV": 0.9}, "standard_errors": {}, "definitions": {"work_of_separation_J_per_m2": "The energy to part the interface into two relaxed slabs, with the film still strained.", "shortest_distance_across_A": "The shortest distance between an atom of the substrate and one of the film.", "contact_potential_eV": "The film's work function less the substrate's, on the bare faces that join."}, "search": ["the learned potential PET-MAD, with D3's dispersion, relaxed 32 placings, and has a work of separation of 1.66 J/m² for this one", "Sn ends, before relaxing and in one cell of its face, in Sn₂, Sn₂ at 2.9 Å"], "other_endings": [], "bonding": "shortest distance across 2.76 Å (Sn–Li, the film's atom first); contacts within 1.17 times their covalent radii and 0.7 Å of both atoms' shortest: Sn–Li 27.9 per nm² at 2.76–3.07 Å", "structure": {"cell_A": [[0.0, 8.509, 0.0], [-13.037, 2.836, 0.0], [0.0, 0.0, 34.56]], "symbols": "Li Li Li Li Li Li Li Li Li Li Li Li Li Li Li Li Li Li Li Li Li Li Li Li Li Li Li Li Li Li Li Li Li Li Li Li Li Li Li Li Li Li Li Li Li Li Li Li Li Li Li Li Li Li Li Li Li Li Li Li Li Li Li Li Li Sn Sn Sn Sn Sn Sn Sn Sn Sn Sn Sn Sn Sn Sn Sn Sn Sn Sn Sn Sn Sn Sn Sn Sn Sn Sn Sn Sn Sn Sn Sn Sn Sn Sn Sn Sn Sn Sn Sn Sn Sn Sn Sn Sn Sn Sn Sn Sn", "substrate_atoms": 65, "positions_from_the_learned_potential_A": [[-10.04, 2.85, 6.89], [-9.02, 4.26, 9.25], [-10.03, 2.84, 11.67], [-9.0, 4.24, 14.08], [-10.05, 2.92, 16.49], [-11.04, 5.69, 6.89], [-10.02, 7.09, 9.25], [-11.03, 5.67, 11.67], [-10.01, 7.08, 14.05], [-11.0, 5.68, 16.46], [-12.04, 8.53, 6.89], [-11.03, 9.93, 9.25], [-12.03, 8.51, 11.67], [-11.01, 9.94, 14.05], [-11.91, 8.51, 16.44], [-7.03, 2.85, 6.89], [-6.01, 4.26, 9.25], [-7.02, 2.84, 11.67], [-6.02, 4.19, 14.08], [-7.15, 2.7, 16.56], [-8.03, 5.69, 6.89], [-7.01, 7.09, 9.25], [-8.02, 5.67, 11.67], [-6.99, 7.04, 14.1], [-8.13, 5.71, 16.59], [-9.03, 8.53, 6.89], [-8.02, 9.93, 9.25], [-9.03, 8.51, 11.67], [-8.02, 9.88, 14.06], [-9.13, 8.55, 16.5], [-4.02, 2.85, 6.89], [-3.0, 4.26, 9.25], [-4.01, 2.84, 11.67], [-3.0, 4.26, 14.15], [-3.92, 2.78, 16.66], [-5.02, 5.69, 6.89], [-4.01, 7.09, 9.25], [-5.01, 5.67, 11.67], [-4.02, 7.07, 14.14], [-5.08, 5.44, 16.54], [-6.03, 8.53, 6.89], [-5.01, 1.42, 9.25], [-6.02, 8.51, 11.67], [-5.0, 1.39, 14.16], [-6.08, 8.34, 16.63], [-0.01, 0.02, 6.89], [-12.03, 4.26, 9.25], [0.0, 0.0, 11.67], [-12.03, 4.26, 14.07], [-12.84, 11.25, 16.54], [-1.01, 2.85, 6.89], [-13.03, 7.09, 9.25], [-1.0, 2.84, 11.67], [-13.02, 7.12, 14.06], [-0.78, 2.84, 16.52], [-2.01, 5.69, 6.89], [-1.0, 7.09, 9.25], [-2.01, 5.67, 11.67], [-1.0, 7.11, 14.09], [-1.8, 5.68, 16.62], [-3.02, 8.53, 6.89], [-2.0, 1.42, 9.25], [-3.01, 8.51, 11.67], [-1.99, 1.45, 14.08], [-2.81, 8.56, 16.55], [-2.43, 2.26, 27.67], [-11.91, 4.66, 27.66], [-12.27, 4.3, 24.71], [-2.06, 2.61, 24.72], [-2.46, 2.19, 21.79], [-11.89, 4.64, 21.72], [-12.15, 4.39, 18.75], [-2.18, 2.35, 18.86], [-0.26, 4.62, 27.67], [-9.74, 7.02, 27.66], [-10.1, 6.66, 24.71], [-12.92, 7.81, 24.72], [-0.26, 4.56, 21.74], [-9.73, 7.04, 21.72], [-9.93, 6.87, 18.75], [-0.02, 4.7, 18.77], [-4.6, 8.4, 27.67], [-1.04, 7.97, 27.66], [-1.41, 7.61, 24.71], [-4.23, 8.76, 24.72], [-4.64, 8.36, 21.78], [-1.02, 7.95, 21.74], [-1.31, 7.63, 18.81], [-4.38, 8.68, 18.87], [-8.95, 3.68, 27.67], [-5.39, 3.24, 27.66], [-5.75, 2.88, 24.71], [-8.58, 4.03, 24.72], [-8.97, 3.67, 21.73], [-5.36, 3.29, 21.79], [-5.65, 3.1, 18.87], [-8.68, 3.93, 18.78], [-6.78, 6.04, 27.67], [-3.22, 5.61, 27.66], [-3.58, 5.24, 24.71], [-6.4, 6.39, 24.72], [-6.81, 6.03, 21.76], [-3.19, 5.62, 21.77], [-3.46, 5.3, 18.85], [-6.5, 6.34, 18.83], [-11.12, 9.82, 27.67], [-7.56, 9.39, 27.66], [-7.93, 9.03, 24.71], [-10.75, 10.17, 24.72], [-11.13, 9.79, 21.71], [-7.55, 9.43, 21.75], [-7.77, 9.26, 18.8], [-10.91, 9.97, 18.74]], "relaxed_positions_A": [[-10.04, 2.85, 6.89], [-9.02, 4.26, 9.25], [-10.03, 2.84, 11.67], [-8.99, 4.21, 14.07], [-10.05, 2.9, 16.5], [-11.04, 5.69, 6.89], [-10.02, 7.09, 9.25], [-11.03, 5.67, 11.67], [-10.0, 7.07, 14.07], [-11.0, 5.69, 16.47], [-12.04, 8.53, 6.89], [-11.03, 9.93, 9.25], [-12.03, 8.51, 11.67], [-11.0, 9.94, 14.07], [-11.92, 8.49, 16.48], [-7.03, 2.85, 6.89], [-6.01, 4.26, 9.25], [-7.02, 2.84, 11.67], [-6.01, 4.18, 14.09], [-7.12, 2.7, 16.58], [-8.03, 5.69, 6.89], [-7.01, 7.09, 9.25], [-8.02, 5.67, 11.67], [-7.0, 7.01, 14.08], [-8.13, 5.65, 16.6], [-9.03, 8.53, 6.89], [-8.02, 9.93, 9.25], [-9.03, 8.51, 11.67], [-8.0, 9.86, 14.07], [-9.11, 8.55, 16.53], [-4.02, 2.85, 6.89], [-3.0, 4.26, 9.25], [-4.01, 2.84, 11.67], [-2.99, 4.26, 14.13], [-3.92, 2.78, 16.64], [-5.02, 5.69, 6.89], [-4.01, 7.09, 9.25], [-5.01, 5.67, 11.67], [-3.99, 7.07, 14.15], [-5.06, 5.45, 16.6], [-6.03, 8.53, 6.89], [-5.01, 1.42, 9.25], [-6.02, 8.51, 11.67], [-4.99, 1.37, 14.14], [-6.08, 8.29, 16.61], [-0.01, 0.02, 6.89], [-12.03, 4.26, 9.25], [0.0, 0.0, 11.67], [-12.02, 4.27, 14.07], [-12.87, 11.31, 16.55], [-1.01, 2.85, 6.89], [-13.03, 7.09, 9.25], [-1.0, 2.84, 11.67], [-13.02, 7.13, 14.07], [-0.81, 2.86, 16.55], [-2.01, 5.69, 6.89], [-1.0, 7.09, 9.25], [-2.01, 5.67, 11.67], [-0.98, 7.14, 14.08], [-1.82, 5.74, 16.6], [-3.02, 8.53, 6.89], [-2.0, 1.42, 9.25], [-3.01, 8.51, 11.67], [-1.98, 1.46, 14.09], [-2.82, 8.58, 16.61], [-2.43, 2.24, 27.64], [-11.91, 4.65, 27.64], [-12.27, 4.28, 24.69], [-2.06, 2.6, 24.69], [-2.49, 2.13, 21.75], [-11.85, 4.7, 21.7], [-12.1, 4.45, 18.76], [-2.23, 2.3, 18.85], [-0.26, 4.61, 27.64], [-9.74, 7.01, 27.64], [-10.1, 6.65, 24.69], [-12.92, 7.8, 24.69], [-0.31, 4.5, 21.71], [-9.67, 7.1, 21.7], [-9.91, 6.9, 18.76], [-0.1, 4.67, 18.78], [-4.61, 8.39, 27.64], [-1.05, 7.95, 27.64], [-1.41, 7.59, 24.69], [-4.23, 8.74, 24.69], [-4.66, 8.3, 21.76], [-0.98, 8.01, 21.73], [-1.25, 7.68, 18.82], [-4.45, 8.61, 18.87], [-8.95, 3.66, 27.64], [-5.39, 3.23, 27.64], [-5.75, 2.87, 24.69], [-8.58, 4.01, 24.69], [-9.01, 3.6, 21.71], [-5.32, 3.33, 21.75], [-5.6, 3.15, 18.86], [-8.74, 3.86, 18.79], [-6.78, 6.03, 27.64], [-3.22, 5.59, 27.64], [-3.58, 5.23, 24.69], [-6.4, 6.38, 24.69], [-6.84, 5.96, 21.74], [-3.15, 5.66, 21.75], [-3.41, 5.37, 18.86], [-6.56, 6.28, 18.84], [-11.12, 9.81, 27.64], [-7.56, 9.37, 27.64], [-7.93, 9.01, 24.69], [-10.75, 10.16, 24.69], [-11.18, 9.72, 21.69], [-7.5, 9.47, 21.73], [-7.7, 9.29, 18.81], [-10.96, 9.95, 18.74]], "largest_force_eV_per_A": 0.034}, "run_times": ["structure search with the learned potential PET-MAD and D3 (113 atoms): 72 s on 16 vCPUs (AMD EPYC).", "r²SCAN+rVV10 relaxation of a slab in our DFT code, 3 runs (48 to 113 atoms): 15 to 101 s each on 16 vCPUs (AMD EPYC).", "r²SCAN+rVV10 single point of a slab in our DFT code, 3 runs (48 to 113 atoms): 11 to 167 s each on 16 vCPUs (AMD EPYC)."]}